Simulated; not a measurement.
{"formula": "MgZn7Se8", "space_group": "F-43m", "property": "a dopant's or impurity's charge states, levels and formation energy", "of": {"defect": "Ce on Zn's site", "site": ["Zn", "4b", 0.5, 0.5, 0.5]}, "series": ["Guests on Zn's site in MgZn7Se8 (F-43m)", "Ce on Zn's site in different crystals"], "results": {"r²SCAN": {"method": {"name": "r²SCAN supercell at one k-point, searched from several starting structures in PBEsol, corrected for its size, and set against HSE06's band edges, with the energies of the states that are stable or nearly so from a larger supercell of 128 atoms", "program": "VASP 6.6.1 for the supercells and the alignment of the band edges, and our DFT code for the host's permittivities, gap in HSE06 and competing phases, with our own scripts for the search, the relaxations and the size correction", "known_error": "Levels of a 4f shell weren't checked against measurement. In r²SCAN, Eu's lay 1.1 and 2.9 eV nearer the valence band, in two crystals, than an empirical model of spectra puts them. Formation energies were checked only for 8 interstitial 3d metals in Si, and were 0.43 eV (16%) from measured ones on average, and mostly too low.", "formation_energies": "They are VASP's, all lowered by 0.03 eV, which is our DFT code's difference from it on single points at a charge of +1, each with its own elements. That is because VASP's PAW files here are lighter."}, "values": {"host_band_gap_in_HSE06_eV": 2.5, "stable_charges": [1, 0], "further_charges_may_be_stable": true, "transition_levels": [{"charges": "+1/0", "above_valence_band_eV": null, "below_conduction_band_eV": null}], "formation_energy_with_fermi_level_at_valence_band_top_eV": {"+2": -2.81, "+1": -2.96, "0": null}, "formation_energy_with_fermi_level_in_mid_gap_eV": -1.71, "growth_for_these_energies": {"chemical_potentials_from_elements_at_0_K_eV": {"Ce": 0.0, "Zn": 0.0}}, "unpaired_electrons": {"+1": 1}}, "bader_charges": {"method": "Bader's partition of r²SCAN's density in our DFT code, on VASP's structures and spins, in units of e. They are usually much smaller than formal charges.", "by_the_cell's_charge": {"+1": {"guest": 1.81, "atom_that_it_replaces": 0.84, "nearest_neighbours": [{"element": "Se", "count": 4, "mean_charge": -0.97, "in_the_perfect_crystal": -0.84}]}}}, "second_code": {"method": "Our DFT code repeated the stable states in r²SCAN as single points on VASP's structures and spins, with its own PAW files and its own energies of the elements. It then searched each for a lower electronic state, with the spin free and the atoms held. The structures, the band edges, any change in a larger supercell and any hydrogen-like estimate are taken from the first calculation, so those aren't checked.", "formation_energy_from_the_elements_in_mid_gap": {"VASP_eV": -1.68, "dft_eV": -1.71, "difference_as_percent": -2.0}, "search_by_charge": {"+1": "It found no state more than 0.05 eV lower."}}}, "HSE06": {"method": {"name": "HSE06 supercell at one k-point, with the atoms relaxed from where r²SCAN left them after a search in PBEsol, and corrected for its size, with r²SCAN's changes of energy in a larger supercell of 128 atoms", "program": "Our DFT code, after the semilocal runs in VASP 6.6.1, with our own scripts for the search, the relaxations and the size correction", "known_error": "Levels of a 4f shell weren't checked against measurement. In r²SCAN, Eu's lay 1.1 and 2.9 eV nearer the valence band, in two crystals, than an empirical model of spectra puts them."}, "values": {"host_band_gap_eV": 2.5, "stable_charges": [1, 0], "further_charges_may_be_stable": true, "transition_levels": [{"charges": "+1/0", "above_valence_band_eV": null, "below_conduction_band_eV": null}]}}, "DD-RSH-CAM": {"method": {"name": "DD-RSH-CAM supercell at one k-point, with the atoms relaxed from where r²SCAN left them after a search in PBEsol, and corrected for its size, with r²SCAN's changes of energy in a larger supercell of 128 atoms", "program": "Our DFT code, after the semilocal runs in VASP 6.6.1, with our own scripts for the search, the relaxations and the size correction", "known_error": "Levels of a 4f shell weren't checked against measurement. In r²SCAN, Eu's lay 1.1 and 2.9 eV nearer the valence band, in two crystals, than an empirical model of spectra puts them."}, "values": {"host_band_gap_eV": 3.2, "stable_charges": [1, 0], "further_charges_may_be_stable": true, "transition_levels": [{"charges": "+1/0", "above_valence_band_eV": null, "below_conduction_band_eV": null}]}}}, "agreement": "The functionals r²SCAN, HSE06 and DD-RSH-CAM agree that this defect can turn positive (a donor level), and that it is stable at a charge of +1 and 0. A level counts here however deep it is, and needn't dope the crystal. Further charges may be stable in each. No level has a value in two of them. Levels that aren't settled in r²SCAN, HSE06 and DD-RSH-CAM are left out of this comparison, and may differ more. These results aren't independent: the hybrids start from r²SCAN's structures and spins, or from each other's, and try no other charge, and r²SCAN takes HSE06's band edges.", "formation_energy_from_the_elements_in_mid_gap": {"about": "The guest comes from its element at 0 K, and any atom that it replaces returns to its own, so no compound limits their chemical potentials. The Fermi level is in the middle of HSE06's gap, and each method has its own lowest charge there. The elements have r²SCAN's structures and magnetic orders in each method, but for weak moments and moves worth under 0.05 eV, and any change that r²SCAN found in a larger supercell is added in each. Unless it's noted otherwise, the r²SCAN and rev-vdW-DF2 values are VASP's, shifted by our DFT code's difference from it on single points in r²SCAN. The HSE06 value comes from the same code and supercells as its levels, with no dispersion forces. The rev-vdW-DF2 value comes from single points in VASP on r²SCAN's structures and spins, at each charge within 0.5 eV of the lowest in r²SCAN. HSE06's and rev-vdW-DF2's formation energies haven't been checked against measurements.", "r²SCAN": {"program": "VASP, shifted towards our DFT code", "charge": 1, "energy_eV": -1.71}, "HSE06": {"no_value": "It isn't settled in this method."}, "rev-vdW-DF2": {"program": "VASP, shifted towards our DFT code", "charge": 1, "energy_eV": -0.88}, "agreement": {"on_the_sign": "they agree", "spread_eV": 0.83, "spread_as_percent_of_the_mean_size": 64}}, "explaining_quantities": {"about": "These are for the first supercell, and the charges that came out stable, except those whose energy is only an estimate. Each functional relaxes from the last one's structure, and stops once it's predicted to gain under 8 meV more (16 in r²SCAN, after its first step), so distances may be a few hundredths of an Å off its own minimum, or still the last one's. One k-point can split bonds that should be equal, by as much as 6% for a soft centre in a narrow gap, and so a splitting of that size doesn't show a real distortion. A guest's move off its site may be false too. Orbitals are Kohn–Sham ones at the supercell's one k-point, which misses the band edges, and count from that functional's own valence-band top with no correction for the cell's charge, so they aren't transition levels. The nearest atoms needn't all be bonded.", "host_band_edges_on_r²SCAN's_structure_with_the_mean_potentials_aligned": {"r²SCAN": {"valence_band_top_eV": 0.0, "conduction_band_bottom_eV": 1.95}, "HSE06": {"valence_band_top_eV": -0.34, "conduction_band_bottom_eV": 2.16}}, "host_static_permittivity_in_r²SCAN_principal_values": [9.2, 9.2, 9.2], "r²SCAN": {"moments_and_shares": "within VASP's atomic spheres", "nearest_atoms_of_the_replaced_atom_Å": {"Se": [2.47, 2.47, 2.47, 2.47]}, "by_charge": {"+1": {"nearest_atoms_Å": {"Se": [2.81, 2.82, 2.82, 2.82]}, "guest_off_its_site_Å": 0.09, "largest_move_of_a_host_atom_Å": 0.38, "the_cell's_moment_μB": 1, "moment_on_the_guest_μB": 0.96, "highest_filled_orbital": {"eV": 0.52, "percent_on_the_guest": 97}, "lowest_empty_orbital": {"eV": 1.47, "percent_on_the_guest": 100}}}}, "HSE06": {"moments_and_shares": "Hirshfeld's and Voronoi's, in our DFT code", "nearest_atoms_of_the_replaced_atom_Å": {"Se": [2.47, 2.47, 2.47, 2.47]}, "by_charge": {"+1": {"is_settled": false, "nearest_atoms_Å": {"Se": [2.81, 2.81, 2.81, 2.82]}, "guest_off_its_site_Å": 0.11, "largest_move_of_a_host_atom_Å": 0.38, "the_cell's_moment_μB": 1, "moment_on_the_guest_μB": 1.01, "highest_filled_orbital": {"eV": -0.21, "percent_on_the_guest": 2}, "lowest_empty_orbital": {"eV": 3.26, "percent_on_the_guest": 20}}}}, "DD-RSH-CAM": {"moments_and_shares": "Hirshfeld's and Voronoi's, in our DFT code", "nearest_atoms_of_the_replaced_atom_Å": {"Se": [2.47, 2.47, 2.47, 2.47]}, "by_charge": {"+1": {"is_settled": false, "nearest_atoms_Å": {"Se": [2.8, 2.8, 2.81, 2.82]}, "guest_off_its_site_Å": 0.11, "largest_move_of_a_host_atom_Å": 0.37, "the_cell's_moment_μB": 1, "moment_on_the_guest_μB": 1.01, "highest_filled_orbital": {"eV": -0.23, "percent_on_the_guest": 1}, "lowest_empty_orbital": {"eV": 4.0, "percent_on_the_guest": 4}}}}}, "structure": {"host": {"relaxed_in": "r²SCAN", "relaxed_by": "our DFT code", "cell": {"a": 11.404}, "sites": [["Mg", "4a", 0, 0, 0], ["Zn", "4b", 0.5, 0.5, 0.5], ["Zn", "24g", 0.0001, 0.25, 0.25], ["Se", "16e", 0.128, 0.128, 0.128], ["Se", "16e", 0.6251, 0.6251, 0.6251]], "starting_structure": "an ordered model of a disordered alloy, made by putting other elements into a structure from the Materials Project or the Crystallography Open Database and relaxing it with the learned potential PET-OMat"}, "defect_in_r²SCAN": {"supercell_vectors_Å": [[0.0, 11.404, 0.0], [-11.404, 0.0, 0.0], [0.0, 0.0, 11.404]], "the_16_nearest_atoms_from_the_guest_by_charge_Å": {"+1": [["Se", -1.62, -1.62, 1.62], ["Se", -1.7, 1.59, -1.59], ["Se", 1.59, -1.7, -1.59], ["Se", 1.59, 1.59, 1.7], ["Zn", 2.9, 2.89, 0.03], ["Zn", -0.03, 2.9, -2.9], ["Zn", 2.9, -0.04, -2.9], ["Zn", -3.0, -0.08, -2.89], ["Zn", -0.08, -3.0, -2.89], ["Zn", -3.0, 2.89, 0.08], ["Zn", -0.08, 2.89, 3.0], ["Zn", 2.9, -3.0, 0.09], ["Zn", 2.9, -0.08, 3.0], ["Zn", -2.97, -0.02, 2.97], ["Zn", -2.97, -2.97, 0.02], ["Zn", -0.02, -2.97, 2.97]]}}}, "notes": {"on all the methods": ["Charges from +2 to 0 were calculated, in a supercell of 64 atoms whose images lie 11.4 Å apart. There, at one mean-value k-point, away from Γ, VASP relaxed 47 defect structures with PBEsol, and then, with r²SCAN, the best at each charge that the defect held. A relaxation stops, often at its first step in the second functional, once it is predicted to gain under 4 meV more in the first or 8 meV in the second (16 after its first step), and that gain is counted. One that runs out of steps may have up to 50 meV left. The size correction (after Kumagai and Oba) uses a static permittivity of 9.2. Of the structures in PBEsol, 20 began from random distortions on the reported site, at charges of +2, +1 and 0. Where PBEsol left other forms near the best there, the lowest few were relaxed in r²SCAN too. Last, four in PBEsol began from the best structure of a nearby charge. That stage found no clearly lower state that is counted. Each of two sites of Zn had its own search through the charges. The numbers here are for the site Zn1, on which the defect costs least in PBEsol at a charge of +2.", "The levels on the other site are only for information, and are from r²SCAN's energies in the first supercell, counted from HSE06's valence-band top. On Zn2 it costs 0.13 eV more in mid-gap, and has (+1/0) not settled. So a lower state on another site may have been missed.", "Only the nearest neighbours are listed, so longer bonds may be left out.", "An element's sites are numbered in the order in which the structure lists them.", "Every value leaves out spin–orbit coupling, which in r²SCAN narrows the host's gap by 0.12 eV (6%).", "The host was relaxed with its symmetry kept. On a coarser k-mesh that both codes took, VASP's gap with the supercell's PAW files differs from our DFT code's in HSE06 by −0.019 eV (−0.7%), and in DD-RSH-CAM by −0.023 eV (−0.7%).", "DD-RSH-CAM's share of exact exchange comes from the electronic permittivity in r²SCAN, and wasn't made self-consistent. Fitted to the screening in the random-phase approximation on r²SCAN's bands, its inverse range is 1.22 Å⁻¹.", "The search can still miss a lower structure. In 91 settled defects of a random sample, twelve further random starting structures at each charge that they held lowered the least energy at some Fermi level by over 0.1 eV in 11, in r²SCAN's first supercell. The median of those falls was 0.4 eV (17% of the gap), and the largest 1.9 eV. Counting unstable charges too, 27 of 424 states fell by over 0.1 eV. This record's values include no such further random structures.", "To scale any error here, 0.1 eV is 4% of this crystal's gap in HSE06. The tests and other runs of ours that the methods' notes cite mostly used earlier builds of the programs."], "on r²SCAN": ["Aligned by the mean electrostatic potential, HSE06's valence-band top lies 0.34 eV below r²SCAN's, and its conduction-band bottom 0.20 eV above r²SCAN's, whose gap is 1.95 eV with the supercell's settings. Unless it is said below, a deep level stays put while those edges move, so its depth changes by that edge's shift.", "With r²SCAN, VASP also relaxed the states that are stable or nearly so in a larger supercell, of 128 atoms whose images lie 16.1 Å apart, and corrected them likewise. That changed their energies by +0.12 eV at +2, +0.01 eV at +1 and −0.04 eV at 0. The results include those changes, while the structures are the first cell's. Any other charge takes the change of the nearest one that was repeated. Counting from the valence-band top, the first cell alone gave (+1/0) not settled.", "The level (+1/0) isn't given: a further electron may well be held like the one before it, but this method can't show how deeply. It isn't known whether the defect can turn negative.", "At a charge of +1, with one unpaired electron and 96% of the atoms' spin on one Ce, it has 4 Se at 2.82 Å, where Zn had 4 Se at 2.47 Å.", "At a charge of +2 it or the atoms near it can rearrange, but the best such structure that was found misses being stable by 0.15 eV where it comes nearest: it has 4 Se at 2.72 to 2.94 Å, where Zn had 4 Se at 2.47 Å, and lies 0.8 Å off the site.", "Where Ce has a partly filled d or f shell, its levels are less sure, since r²SCAN misplaces such a shell. Spin–orbit coupling is left out, though it is strong in the f shell of Ce.", "These further numbers aren't settled. By r²SCAN's own states, at +2, +1 and 0, (+1/0) lies 0.02 eV inside the conduction band.", "These numbers aren't settled, and are only for information. With the Fermi level at the valence-band top, the formation energy came out at −0.48 eV or less at a charge of 0. A bound isn't a run's energy, but that of the next charge with a weakly bound carrier added.", "HSE06 often makes so wide a gap too narrow, by a few tenths of an eV or, in the widest, by over 2 eV, so levels may lie further from one edge or both than is given, and one just inside the true gap may be missed. The edges' error also passes into the formation energies of charged states, and of those with a shallow or localised carrier.", "The formation energies count from the elements at 0 K, and not from a real growth, since a compound that limits that is held out so that predictions can be checked on it. So they don't tell how readily the defect forms, and may be below zero."], "on HSE06": ["Our DFT code then relaxed the perfect cell and three of the defect's structures in HSE06, on the same lattice. The perfect cell's atoms hardly moved. The valence-band top and the gap of 2.50 eV are HSE06's by our DFT code for the crystal's own cell, whose atoms were relaxed likewise, but on a k-mesh and with its symmetry kept. That hardly changed the gap.", "At each structure's end our DFT code searched for a lower electronic state, with the net spin free. The atoms were held in that search, so it can miss a state that is lower only once they have moved. For the states that count it found none more than 0.03 eV lower.", "With r²SCAN, VASP also relaxed the states that are stable or nearly so in a larger supercell, of 128 atoms whose images lie 16.1 Å apart, and corrected them likewise. That changed their energies by +0.12 eV at +2, +0.01 eV at +1 and −0.04 eV at 0. HSE06 wasn't run in that cell, and its energies at those charges are given the same changes. Any other charge takes the change of the nearest one that was repeated.", "As the Fermi level rises through the gap, the defect's charge goes from +1 to 0. (+1/0) isn't settled: at a charge of 0, a further electron may well be held like the one before it, but this method can't show by how much. It isn't known whether the defect can turn negative.", "Counting from the valence-band top, the study from r²SCAN's energies, in the same gap, has (+1/0) not settled.", "At a charge of +1, with one unpaired electron and 99% of the atoms' spin on one Ce, it has 4 Se at 2.81 Å, where Zn had 4 Se at 2.47 Å.", "The defect's own relaxation in HSE06 gained 0.05 eV at +2, 0.02 eV at +1 and 0.02 eV at 0.", "Where Ce has a partly filled d or f shell, its levels are less sure, since its starting structures and spins come from semilocal functionals, and a hybrid too can misplace such a shell. Spin–orbit coupling is left out, though it is strong in the f shell of Ce.", "These further numbers aren't settled. By HSE06's own states, at +2, +1 and 0, (+1/0) lies 0.47 eV inside the conduction band. The energy of so spread an electron depends on the cell. At its one k-point, the perfect crystal's lowest empty level lies 0.86 eV above the conduction-band bottom, and the electron gains up to 0.09 eV by exchange with itself.", "HSE06 often makes so wide a gap too narrow, by a few tenths of an eV or, in the widest, by over 2 eV, so levels may lie further from one edge or both than is given, and one just inside the true gap may be missed."], "on DD-RSH-CAM": ["Our DFT code then relaxed the perfect cell and three of the defect's structures in DD-RSH-CAM, on the same lattice. The perfect cell's atoms moved by up to 0.01 Å, which gained 0.02 eV, and the defect's structures were given the same moves beforehand. The valence-band top and the gap of 3.20 eV are DD-RSH-CAM's by our DFT code for the crystal's own cell, whose atoms were relaxed likewise, but on a k-mesh and with its symmetry kept. That hardly changed the gap. DD-RSH-CAM's share of exact exchange falls from 100% at short range to 16% at long range, which is the inverse of the crystal's electronic permittivity, and is half way between at 0.4 Å.", "At each structure's end our DFT code searched for a lower electronic state, with the net spin free. The atoms were held in that search, so it can miss a state that is lower only once they have moved. For the states that count it found none more than 0.03 eV lower.", "With r²SCAN, VASP also relaxed the states that are stable or nearly so in a larger supercell, of 128 atoms whose images lie 16.1 Å apart, and corrected them likewise. That changed their energies by +0.12 eV at +2, +0.01 eV at +1 and −0.04 eV at 0. DD-RSH-CAM wasn't run in that cell, and its energies at those charges are given the same changes. Any other charge takes the change of the nearest one that was repeated.", "As the Fermi level rises through the gap, the defect's charge goes from +1 to 0. (+1/0) isn't settled: at a charge of 0, a further electron may well be held like the one before it, but this method can't show by how much. It isn't known whether the defect can turn negative.", "Counting from the valence-band top, the study from r²SCAN's energies, in HSE06's gap of 2.5 eV, has (+1/0) not settled.", "At a charge of +1, with one unpaired electron and 99% of the atoms' spin on one Ce, it has 4 Se at 2.81 Å, where Zn had 4 Se at 2.47 Å.", "The defect's own relaxation in DD-RSH-CAM gained 0.20 eV at +2, 0.02 eV at +1 and 0.04 eV at 0.", "Where Ce has a partly filled d or f shell, its levels are less sure, since its starting structures and spins come from semilocal functionals, and a hybrid too can misplace such a shell. Spin–orbit coupling is left out, though it is strong in the f shell of Ce.", "These further numbers aren't settled. By DD-RSH-CAM's own states, at +2, +1 and 0, (+1/0) lies 0.25 eV inside the conduction band."]}, "run_times": ["HSE06 single point, with a search for lower states, in our DFT code (64 atoms): 235 s on 8 vCPUs (AMD EPYC).", "HSE06 relaxation, with a search for lower states, in our DFT code, 4 runs (64 atoms): 91 to 3,815 s each on 8 vCPUs (AMD EPYC, Intel Xeon).", "HSE06 band edges of the host in our DFT code (16 atoms): 20 s on 16 vCPUs (AMD EPYC).", "HSE06 relaxation of the host's own cell in our DFT code (16 atoms): 105 s on 8 vCPUs (Intel Xeon).", "HSE06 band edges of the host in our DFT code (16 atoms): 64 s on 8 vCPUs (AMD EPYC).", "DD-RSH-CAM single point, with a search for lower states, in our DFT code (64 atoms): 280 s on 8 vCPUs (AMD EPYC).", "DD-RSH-CAM relaxation, with a search for lower states, in our DFT code, 4 runs (64 atoms): 210 to 16,245 s each on 8 vCPUs (AMD EPYC).", "DD-RSH-CAM band edges of the host in our DFT code (16 atoms): 48 s on 16 vCPUs (AMD EPYC).", "DD-RSH-CAM relaxation of the host's own cell in our DFT code (16 atoms): 224 s on 8 vCPUs (Intel Xeon).", "DD-RSH-CAM band edges of the host in our DFT code (16 atoms): 260 s on 8 vCPUs (Intel Xeon).", "HSE06 single point of a reference in our DFT code, 2 runs (1 to 2 atoms): 15 s each on 8 vCPUs (AMD EPYC).", "r²SCAN single point, with a search for lower states, in our DFT code, 2 runs (64 atoms): 57 to 526 s each on 8 vCPUs (AMD EPYC, Intel Xeon).", "r²SCAN single point of a reference in our DFT code, 2 runs (1 to 2 atoms): 4 to 6 s each on 8 vCPUs (AMD EPYC)."]}